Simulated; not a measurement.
{"formula": "LaTeCl", "space_group": "P4/nmm", "property": "effective masses", "method": {"name": "r²SCAN+rVV10 without spin–orbit coupling or phonons, as the bare bands' conductivity masses, averaged over each edge's carriers at 300 K", "program": "The DFT code and BoltzTraP2 26.3.1", "known_error": "In our tests against HSE06 with spin–orbit coupling, r²SCAN's mean masses were 8% off for the electrons of 12 semiconductors and 13% off for the holes of nine, which were mostly too light."}, "notes": ["A carrier's mass is the harmonic mean over directions.", "The distance to the next band is the least at one k-point, among the states within 0.1 eV of the edge.", "Spin–orbit coupling on its heavy atoms can change the masses markedly.", "The remaining notes are on the crystal's structure and ground state.", "With spin–orbit coupling a gap in r²SCAN+rVV10 is usually too narrow, so it needn't be nearer the real one than the gap without."], "caution": "The crystal's structure or ground state is in some doubt; see the notes after the results.", "values": {"electron_mass_mₑ": 0.44, "electron_masses_by_direction_mₑ": {"in the ab plane": 0.35, "along c": 0.87}, "electron_density_of_states_mass_mₑ": 0.47, "effective_density_of_conduction_states_at_300_K_per_cm3": 8e+18, "conduction_bottom_at": "Γ", "distance_to_the_next_conduction_band_eV": 0.96, "hole_mass_mₑ": 0.97, "hole_masses_by_direction_mₑ": {"in the ab plane": 1.3, "along c": 0.63}, "hole_density_of_states_mass_mₑ": 1.2, "effective_density_of_valence_states_at_300_K_per_cm3": 3.2e+19, "valence_top_at": "Γ", "distance_to_the_next_valence_band_eV": 0.0}, "structure": {"origin_choice": 2, "cell": {"a": 4.535, "c": 8.274}, "sites": [["La", "2c", 0.25, 0.25, 0.241], ["Te", "2c", 0.25, 0.25, 0.6389], ["Cl", "2a", 0.75, 0.25, 0]], "relaxed_in": "r²SCAN+rVV10", "starting_structure": "a calculated one from the Materials Project"}, "ground_state": {"method": "r²SCAN+rVV10", "program": "dft", "energy_above_hull_meV_per_atom": 0, "magnetic_order": "none"}, "notes_on_the_results": {"notes": ["The remaining notes are on the crystal's structure and ground state.", "At its size, the gap in r²SCAN+rVV10 is typically 20 to 40% too narrow, by our tests, and can be under half the real one."]}, "run_times": {"this_property": ["r²SCAN+rVV10 single point with band energies, 3 runs (6 atoms, 128 k-points): from 10 s (bands at 104 k-points) to 16 s (bands at 40 k-points) on 4 vCPUs (AMD EPYC), summing to 37 s.", "r²SCAN+rVV10 single point with band energies, 3 runs (6 atoms, 128 k-points): from 6 s (bands at 164 k-points) to 20 s (bands at 320 k-points) on 16 vCPUs (AMD EPYC), summing to 34 s.", "BoltzTraP2, band interpolation and Boltzmann transport (6 atoms, 4 bands, 389 irreducible k-points): 14 s on 4 vCPUs (AMD EPYC).", "Together these used 12 vCPU-minutes."]}}